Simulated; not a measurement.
{"formula": "MgHf2Ga2", "space_group": "P4/mbm", "property": "electric field gradients and quadrupole couplings", "method": {"name": "r²SCAN", "program": "dft", "known_error": "In our tests on 74 crystals, 83 quadrupole couplings of various elements lay typically 10% from the measured ones, and within 25% four times in five, though small ones can be far off."}, "notes": ["The gradients are for atoms at rest. Vzz is the tensor's principal value of largest size. A coupling is the size of eQVzz/h, for the isotope's tabulated quadrupole moment Q (Stone, IAEA, INDC(NDS)-0833, 2021).", "Spin–orbit coupling is left out, which can move the gradients at and beside Hf. In our tests it moved some heavy elements' by next to nothing, and Bi's in Bi₂Se₃ by over half."], "caution": "Some of these results are doubtful; see the notes after them.", "structure": {"cell": {"a": 6.973, "c": 3.838}, "sites": [["Mg", "2a", 0, 0, 0], ["Hf", "4h", 0.1766, 0.6766, 0.5], ["Ga", "4g", 0.3754, 0.8754, 0]], "relaxed_in": "r²SCAN", "starting_structure": "a calculated one from the Alexandria database"}, "values": {"sites": {"Mg": {"Vzz_1e21_V_per_m2": 0.41, "asymmetry": 0.0, "isotope": "25Mg", "quadrupole_coupling_size_MHz": 1.96, "highest_NQR_line_MHz": 0.588}, "Hf": {"Vzz_1e21_V_per_m2": 14.9, "asymmetry": 0.67, "isotope": "177Hf", "quadrupole_coupling_size_MHz": 1214, "highest_NQR_line_MHz": 248}, "Ga": {"Vzz_1e21_V_per_m2": -2.27, "asymmetry": 0.42, "Vzz_axis": "along c", "isotope": "69Ga", "quadrupole_coupling_size_MHz": 9.37, "highest_NQR_line_MHz": 4.82}}}, "ground_state": {"method": "r²SCAN", "program": "dft", "energy_above_hull_meV_per_atom": 38, "magnetic_order": "none"}, "notes_on_the_results": {"notes": ["By Löwdin's projections, Ga's p orbital along the axis of Vzz holds 0.96 electrons, and the two across it 0.93 each on average. These counts move charge from anions to cations, so they compare only between sites with like neighbours, and to about 0.03 electron. In our tests an imbalance of under 0.2 electron followed the gradient poorly.", "At Mg and Hf, a coarser mesh of k-points may change the gradient by up to a quarter, or by 0.04 × 10²¹ V/m² where it is small."]}, "run_times": {"this_property": ["r²SCAN single point with electric field gradients (10 atoms, 2,106 k-points): 26 s on 16 vCPUs (Intel Xeon).", "r²SCAN single point with electric field gradients (10 atoms, 980 k-points): 29 s on 4 vCPUs (AMD EPYC).", "r²SCAN single point (10 atoms, 450 k-points): 25 s on 4 vCPUs (AMD EPYC).", "Together these used 11 vCPU-minutes."]}}